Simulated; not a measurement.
{"formula": "Rb2NpPuBr8", "space_group": "P-1", "property": "effective masses", "method": {"name": "r²SCAN+rVV10 without spin–orbit coupling or phonons, as the bare bands' conductivity masses, averaged over each edge's carriers at 300 K", "program": "The DFT code and BoltzTraP2 26.3.1"}, "notes": ["A carrier's mass is the harmonic mean over directions.", "The distance to the next band is the least at one k-point, among the states within 0.1 eV of the edge.", "The moments are held in their order, which a real crystal may have lost at 300 K. Another order, even of nearly the same energy, can halve or double a heavy mass.", "Values are capped at 50 mₑ. A heavier mass is only rough, and the interpolation's noise can make it far too light.", "In reality an actinide's 5f bands are much changed by spin–orbit coupling and by correlation, which are left out, so the figures for any edge that is made of them are only a rough guide.", "The remaining notes are on the crystal's structure and ground state.", "A partly filled 5f shell has several states in r²SCAN, and a calculation can end in one that is up to 0.1 eV per atom above the lowest, with another gap and another ranking of the magnetic orders.", "The ground state's moments on neptunium and plutonium are the spins alone, without the orbital moments that spin–orbit coupling brings. The real moments on neptunium and plutonium, and their order, may be quite different, or they may vanish.", "r²SCAN puts the filled 5f levels of neptunium and plutonium too high and the empty ones too low, so the real gap may be much wider than r²SCAN's, as it was by 1.5 to 2 eV in our tests of three dioxides.", "r²SCAN+rVV10 can choose the wrong magnetic order, or give one to a crystal that really has none."], "caution": "Some of these results are doubtful; see the notes after them.", "structure": {"cell": {"a": 6.947, "b": 8.184, "c": 8.84, "alpha": 74.59, "beta": 107.72, "gamma": 104.09}, "sites": [["Rb", "2i", 0.5909, 0.383, 0.303], ["Np", "1a", 0, 0, 0], ["Pu", "1b", 0, 0, 0.5], ["Br", "2i", 0.1879, 0.3488, 0.9766], ["Br", "2i", 0.1601, 0.3542, 0.4356], ["Br", "2i", 0.266, 0.9303, 0.3347], ["Br", "2i", 0.2679, 0.9371, 0.8283]], "relaxed_in": "r²SCAN+rVV10", "starting_structure": "a calculated one from the Alexandria database"}, "values": {"electron_mass_mₑ": "over 50", "electron_masses_by_direction_mₑ": {"along c": 32, "at 11° from the normal to the ac plane": "over 50", "normal to the bc plane": "over 50"}, "electron_density_of_states_mass_mₑ": 14, "effective_density_of_conduction_states_at_300_K_per_cm3": 1.3e+21, "distance_to_the_next_conduction_band_of_its_spin_eV": 0.08, "hole_mass_mₑ": "over 50", "hole_masses_by_direction_mₑ": {"at 14° from [011]": 38, "at 10° from [01−1]": "over 50", "normal to the bc plane": "over 50"}, "hole_density_of_states_mass_mₑ": 12, "effective_density_of_valence_states_at_300_K_per_cm3": 1e+21, "distance_to_the_next_valence_band_of_its_spin_eV": 0.15}, "ground_state": {"method": "r²SCAN+rVV10", "program": "dft", "energy_above_hull_meV_per_atom": 80, "magnetic_order": "antiferromagnetic"}, "notes_on_the_results": {"notes": ["Electrons: 32.4 mₑ along c, 380 at 11° from the normal to the ac plane and 7000 normal to the bc plane, with a harmonic mean of 89. Their density-of-states mass, with all bands and valleys, is 13.6 mₑ. At the edge's own wavevector, the next band of its spin lies 0.12 eV higher. Among the states within 0.1 eV of the edge, that vertical distance falls to about 0.08 eV.", "Holes: 37.5 mₑ at 14° from [011], 70 at 10° from [01−1] and 24000 normal to the bc plane, with a harmonic mean of 73. Their density-of-states mass, with all bands and valleys, is 11.8 mₑ. At the edge's own wavevector, the next band of its spin lies 0.16 eV lower. Among the states within 0.1 eV of the edge, that vertical distance falls to about 0.15 eV.", "The gap of these bands, 0.74 eV, is well under HSE06's, 2.65, so their edges may be other states than the real ones, or have other shapes.", "The magnetic cell is twice as large as the crystal's primitive cell. That folds the bands, so the next band can be the same one, brought from another wavevector.", "The remaining notes are on the crystal's structure and ground state.", "The crystal's relaxation moved far from the starting structure."], "on_the_method": {"known_error": "We have no test on magnets or on bands as narrow as its electrons' and holes', whose masses depend strongly on the functional, and whose real carriers often hop as small polarons."}}, "run_times": {"this_property": ["r²SCAN+rVV10 single point with band energies, 4 runs (24 atoms, 48 k-points, spin-polarised): from 5.3 min to 15 min (both of those: bands at 320 k-points) on 16 vCPUs, summing to 33 min.", "BoltzTraP2, band interpolation and Boltzmann transport (24 atoms, 16 bands, 58 irreducible k-points): 4 s on 4 vCPUs (AMD EPYC).", "Together these used 8.7 vCPU-hours."]}}